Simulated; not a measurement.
{"formula": "RuSi", "space_group": "P2_1/c", "property": "Mössbauer parameters", "of": {"nucleus": "99Ru"}, "method": {"name": "r²SCAN", "program": "dft", "known_error": "In our tests its isomer shifts missed 11 measured ones by 0.06 mm/s on average, of a range of 1.9."}, "notes": ["The parameters are for atoms at rest. Velocities are for the γ ray of 89.4 keV. The coupling is eQVzz, for the excited level's tabulated quadrupole moment Q of +231 mb (Stone, IAEA, INDC(NDS)-0833, 2021).", "The isomer shift is against Ru metal, from the density at the nucleus by a straight line that is fitted to the measured shifts of 11 sites. Four of those are complex ions, which we calculated in salts of our own choice. We haven't compared this nucleus's calculated couplings with measured ones."], "values": {"sites": {"Ru": {"isomer_shift_mm_per_s": -0.38, "quadrupole_coupling_mm_per_s": 0.54, "Vzz_1e21_V_per_m2": 7.03, "asymmetry": 0.43, "Vzz_axis": "at 76° to its shortest bond (to Si)"}}}, "structure": {"cell": {"a": 4.588, "b": 4.633, "c": 5.408, "beta": 116.04}, "sites": [["Ru", "4e", 0.1914, 0.1475, 0.3887], ["Si", "4e", 0.3008, 0.6517, 0.5637]], "relaxed_in": "r²SCAN", "starting_structure": "a calculated one from the Alexandria database"}, "ground_state": {"method": "r²SCAN", "program": "dft", "energy_above_hull_meV_per_atom": 77, "magnetic_order": "none"}, "notes_on_the_results": {"notes": ["By Löwdin's projections, Ru's d orbitals hold 7.49 electrons, and dxy + dx²−y² − (dxz + dyz)/2 − dz² is +0.15, with z along the axis of Vzz. These counts move charge from anions to cations, so they compare only between sites with like neighbours, and to about 0.03 electron. A positive imbalance makes Vzz more positive, but uneven p orbitals, which aren't counted, often outweigh it.", "The remaining notes are on the crystal's structure and ground state.", "The crystal lies 77 meV per atom above another structure of this formula, one from the Materials Project in space group P2_13."]}, "run_times": {"this_property": ["r²SCAN single point with electric field gradients, 2 runs (8 atoms): 12 s (1,872 k-points) and 24 s (3,744 k-points) on 16 vCPUs (AMD EPYC).", "r²SCAN single point (8 atoms, 864 k-points): 10 s on 16 vCPUs (AMD EPYC).", "Together these used 12 vCPU-minutes."]}}